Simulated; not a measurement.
{"formula": "SrCaGe2N4", "space_group": "I-4", "property": "large polarons", "method": {"name": "r²SCAN, by Fröhlich's model and Feynman's solution of it, from the band masses, the Born charges and the vibrations at Γ", "program": "dft", "known_error": "In our tests on six simple semiconductors and halides, the electrons' coupling lay within 20% of the value that follows from measurements in five (listed by Devreese, arXiv:cond-mat/0004497) and was half of it in CuCl (whose measured phonon we took from memory), and holes, edges of d or f bands and compounds of Pb, Bi or Po weren't tested."}, "notes": ["Masses are in electron masses, at the polar phonons' energy from each band edge, and α is the Fröhlich coupling. The model leaves out short-range forces, which can trap a carrier whatever its α.", "The remaining notes are on the crystal's structure and ground state.", "The gap in r²SCAN is typically 20 to 30% too narrow, by our tests."], "values": {"electron_frohlich_coupling": 1.05, "electron_polaron_binding_meV": 65, "electron_polaron_mass_m_e": 0.39, "hole_frohlich_coupling": 2.06, "hole_polaron_binding_meV": 133, "hole_polaron_mass_m_e": 2.0, "mean_longitudinal_polar_phonon_meV": 61}, "structure": {"cell": {"a": 5.532, "c": 7.189}, "sites": [["Sr", "2a", 0, 0, 0], ["Ca", "2c", 0, 0.5, 0.25], ["Ge", "2b", 0, 0, 0.5], ["Ge", "2d", 0, 0.5, 0.75], ["N", "8g", 0.1602, 0.2419, 0.6326]], "relaxed_in": "r²SCAN", "starting_structure": "a calculated one from the Open Quantum Materials Database"}, "ground_state": {"method": "r²SCAN", "program": "dft", "energy_above_hull_meV_per_atom": 27, "magnetic_order": "none"}, "notes_on_the_results": {"notes": ["ε∞ is 5.25 and ε₀ is 14.6, and 1/ε∞ − 1/ε₀, as a mean over directions, is 0.121. The longitudinal polar modes that screen most lie between 24 and 100 meV. One mean stands for them only roughly.", "Electrons, at Γ: the conductivity mass is 0.33, and α uses ⟨√m⟩² = 0.32. Summed over the polar modes, α is 1.05, and with a mean phonon of 61 meV the length √(ħ/2mω) is 14.0 Å. The polaron is bound by 65.5 meV, and its mass is 0.39.", "Holes, at Γ: the conductivity mass is 1.2, and α uses ⟨√m⟩² = 1.3. Summed over the polar modes, α is 2.06, and with a mean phonon of 63 meV the length √(ħ/2mω) is 6.8 Å. The polaron is bound by 133 meV, and its mass is 2.0. With the band's anisotropy, the coupling adds to the polaron's mass, to first order, as α = 2.87 would in a round band. By direction and band, the masses run from about 0.40 to 2.8 or more, so one mass stands for them only roughly.", "Each band within 0.12 eV of an edge is calculated out to 0.4 Å⁻¹ from it, and interpolated smoothly between the calculated directions. The conductivity mass is from the carriers' mean squared speed in those bands, by Boltzmann's weights. Their kT is set to two fifths of the phonons' energy, so that a parabolic band's current would be carried at that energy.", "For the coupling and the range of masses, a band is taken as a parabola in each direction, which understates α and the polaron's mass where it flattens further out. Where it doesn't reach the phonons' energy, the parabola is fitted where it comes nearest to that, and is rough. In the coupling, a split-off band counts by its Boltzmann factor at 300 K, or is left out if it's over 0.04 eV away and flat in some direction. A polaron's mass is the conductivity mass times the factor that Feynman's whole solution gives for the ellipsoid that best fits its band."]}, "run_times": {"this_property": ["r²SCAN DFPT Γ-point phonons, permittivity and Born charges with their ground state (8 atoms, 96 k-points, further k-points of its own for the field's response): 10 s on 16 vCPUs (AMD EPYC).", "r²SCAN single point with band energies (8 atoms, 96 k-points, bands at 49 k-points): 9 s on 4 vCPUs (AMD EPYC).", "Together these used 3.3 vCPU-minutes."]}}